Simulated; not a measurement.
{"material": "amorphous SiO₂/largely crystalline HfO₂ with an oxide layer of 50% Ba and 50% Y", "family": "dipole layers between amorphous silica and largely crystalline hafnia", "design": {"dopant": "Y", "codopant": "Ba", "share": 50}, "added_cations_1e14_per_cm2": {"Ba": 3.63, "Y": 3.63}, "method": "Learned potentials made this structure. NEP89 quenched the two films, and PET-MAD relaxed them, and then, with every mass set to 25 u, melted the middle of the stack at 5000 K, held it at 3200 K for 4.5 ps, cooled it to 1400 K in 9 ps and then to 100 K, and relaxed it. r²SCAN at 500 eV (PAW, Γ point, dipole correction) then relaxed it for up to 12 steps, towards 0.12 eV/Å. Atoms tagged 0 stayed where the potentials put them, and those tagged 2 moved as one body. The undoped stacks' and crystalline oxides' values were calculated beforehand in the DFT code, with the same PAW files. A threshold shift is the vacuum step of a blank, which is the same stack with a layer of HfO₂, less this stack's.", "check_against_measurements": "This method missed its check: for six elements, differences between mean shifts were 0.32 V off, where 0.25 was allowed and predicting no change gives 0.44. That supports a large change's direction, and not its size. The other quantities are unchecked. No measured shift was compared for Ba. Measured with Y alone, in other stacks: −0.14 V for 0.1 nm of its oxide, and −0.22 V for 0.7 nm (Zheng et al., IEEE Transactions on Electron Devices, 2022).", "limits": "There is no silicon channel, gate metal or fixed charge, and the layer was put at the interface by hand. The potentials have no explicit long-range electrostatics. PET-MAD's energies favour large dipoles more than r²SCAN's do, so it probably exaggerates differences between layers. The slab's free faces can set its gap. The melt's height is fixed by an assumed volume for each oxide, which the added thickness mostly repeats.", "note": "This is one small glass. Its step scatters from glass to glass by 0.6 to 1.2 V, depending on the layer, so only the mean of many is a prediction. A state's shares are as the DFT code divides it among the atoms, and another division would give other shares.", "zero_of_the_shifts": "The blank only adds HfO₂ to HfO₂, which should shift nothing, yet its vacuum step lies 0.26 ± 0.05 V from that of the stack with no layer, for an unknown cause. So the zero of these shifts is unsure by about that much, and those from the blank were mostly more negative than the measured ones.", "threshold_shift_of_all_cells_V": {"mean": -1.091, "standard_error": 0.063, "cells": 128, "mean_from_the_stack_with_no_layer": -0.827}, "r2SCAN": {"vacuum_step_hafnia_less_silica_eV": -0.759, "slab_gap_eV": 4.159, "highest_filled_state_shares": {"O": 0.93, "Si": 0.01, "Hf": 0.0, "Y": 0.03, "Ba": 0.02}, "lowest_empty_state_shares": {"O": 0.39, "Si": 0.0, "Hf": 0.61, "Y": 0.0, "Ba": 0.0}, "threshold_shift_V": -0.943, "largest_force_left_eV_per_angstrom": 0.758, "dopants": {"Ba": {"effective_coordination_number": 4.93, "oxygen_bond_angstrom": 2.714, "share_of_its_oxygens_on_Si": 0.75, "share_of_its_oxygens_on_Hf": 0.3}, "Y": {"effective_coordination_number": 5.71, "oxygen_bond_angstrom": 2.277, "share_of_its_oxygens_on_Si": 0.36, "share_of_its_oxygens_on_Hf": 0.64}}, "Si_O_Si_bridges": 41, "oxygens_on_one_Si": 14, "O_O_bonds": 0}, "structure_from_the_learned_potentials": {"cell_angstrom": [10.5, 10.5, 29.0], "elements": "O O O O O Si Si Si Si O Si Si O O O O O O O O Si Si O O Si Si O O O O Si O O Si Si O O Si O O Si Si Si Si O Si O O O O O O Si Si O O O Si O O O O O Si O O O O O Si O O Hf O Hf Hf Hf Hf O O O O O O O O O O O Hf O O O O O O O O O O O O O O Hf Hf Hf O O O O O Hf Hf Hf O O O O O Hf Hf Hf Hf Hf Hf O Hf O Hf Hf O O O O O Hf Hf O O Hf O O O Y O Ba Y O O Ba O Ba O O O Y Y O O Ba O", "tags": "011010011110010011100101011000111100001111111011100001110000000000111001221111211121211221222121121212211212212121211212122122221122111121222112111111111111111111", "positions_angstrom": [[1.5, 6.109, 8.44], [9.494, 1.412, 12.223], [0.242, 9.722, 11.612], [9.453, 1.032, 5.113], [9.346, 8.496, 15.172], [4.208, 8.184, 6.118], [9.647, 2.476, 5.908], [10.408, 5.649, 13.026], [0.734, 8.209, 11.378], [3.839, 9.326, 10.368], [7.2, 4.089, 9.426], [3.072, 6.487, 8.307], [7.533, 4.379, 7.81], [9.65, 4.652, 11.973], [8.498, 3.562, 5.495], [2.8, 2.696, 7.432], [2.09, 1.355, 9.671], [0.816, 3.565, 10.235], [5.046, 7.498, 11.926], [9.347, 2.106, 7.471], [7.524, 4.675, 6.223], [9.848, 4.219, 10.418], [7.769, 8.031, 7.552], [1.934, 1.712, 17.89], [6.704, 9.218, 7.582], [0.107, 6.741, 8.768], [6.882, 5.336, 10.347], [3.265, 4.152, 5.348], [8.193, 6.123, 5.839], [9.105, 8.671, 5.312], [1.948, 2.525, 10.798], [5.323, 3.044, 12.511], [9.282, 0.448, 9.617], [5.05, 2.597, 10.981], [9.963, 10.041, 5.625], [0.976, 9.902, 5.105], [5.645, 8.907, 6.397], [2.952, 1.328, 8.297], [5.262, 0.915, 10.964], [2.262, 2.242, 15.131], [9.252, 6.886, 15.49], [3.784, 7.814, 11.015], [9.369, 0.139, 11.262], [2.102, 1.091, 16.286], [9.721, 5.604, 9.499], [2.338, 2.895, 5.876], [8.066, 9.778, 11.647], [3.652, 6.729, 9.792], [1.704, 2.193, 12.348], [3.351, 7.867, 7.472], [0.69, 3.065, 5.744], [9.98, 10.101, 7.247], [4.397, 5.188, 5.986], [4.93, 10.323, 9.78], [6.035, 9.283, 9.095], [3.243, 10.487, 16.298], [5.934, 4.643, 5.783], [2.359, 10.478, 5.72], [3.961, 5.355, 7.555], [3.424, 9.337, 5.298], [2.252, 0.192, 7.353], [2.692, 1.472, 5.126], [4.458, 0.77, 8.561], [8.807, 7.499, 6.445], [10.143, 7.243, 7.308], [4.354, 6.725, 5.372], [0.231, 7.956, 9.823], [8.587, 3.348, 9.942], [5.972, 3.03, 9.711], [9.003, 0.622, 8.028], [7.481, 0.161, 7.599], [2.284, 7.889, 11.705], [3.944, 4.99, 23.466], [5.094, 3.239, 23.891], [8.059, 8.567, 19.766], [5.595, 3.448, 18.482], [0.55, 3.429, 18.14], [0.16, 6.751, 18.548], [10.344, 3.249, 23.895], [4.008, 10.129, 19.579], [7.735, 6.88, 16.095], [1.548, 3.258, 20.079], [2.652, 3.247, 23.841], [4.134, 3.318, 20.06], [5.415, 4.991, 22.077], [9.334, 10.176, 20.125], [9.238, 6.869, 20.034], [5.414, 8.492, 22.074], [10.341, 10.248, 23.89], [7.879, 8.936, 16.515], [7.899, 10.246, 23.84], [7.941, 8.496, 21.883], [5.415, 1.494, 22.072], [4.134, 5.16, 14.509], [2.649, 10.244, 23.837], [6.761, 10.253, 20.232], [1.679, 5.158, 18.096], [2.693, 1.499, 21.882], [1.597, 10.343, 20.157], [2.692, 8.498, 21.878], [6.323, 9.755, 15.69], [5.091, 10.243, 23.887], [5.089, 6.741, 23.889], [4.05, 6.754, 20.096], [5.436, 6.763, 18.639], [1.28, 10.249, 22.364], [3.133, 1.485, 19.703], [7.942, 4.995, 21.885], [10.34, 6.745, 23.891], [6.866, 2.86, 17.025], [7.898, 6.749, 23.84], [9.341, 8.438, 18.101], [6.533, 3.243, 22.365], [8.093, 1.186, 19.814], [1.283, 3.249, 22.366], [4.323, 5.041, 18.124], [6.747, 6.833, 20.285], [7.944, 1.498, 21.884], [8.584, 1.376, 14.879], [7.901, 3.246, 23.842], [2.921, 4.995, 19.763], [3.942, 8.492, 23.463], [9.192, 8.496, 23.468], [8.088, 5.175, 19.825], [6.529, 6.742, 22.366], [9.195, 4.995, 23.469], [2.648, 6.748, 23.833], [3.947, 1.492, 23.466], [1.489, 6.663, 20.223], [8.567, 2.018, 16.696], [6.53, 10.244, 22.365], [0.164, 8.498, 22.078], [4.059, 8.025, 17.846], [7.062, 3.167, 20.056], [4.676, 1.673, 18.246], [9.627, 2.016, 18.685], [9.196, 1.498, 23.469], [2.86, 8.485, 19.688], [0.165, 1.501, 22.078], [2.693, 4.993, 21.88], [1.278, 6.747, 22.362], [9.684, 4.773, 18.745], [8.097, 0.274, 17.72], [0.164, 4.997, 22.076], [3.093, 3.616, 13.592], [3.494, 3.148, 10.758], [6.229, 5.564, 13.38], [0.088, 1.772, 14.104], [10.431, 7.116, 12.276], [6.674, 8.406, 18.196], [7.633, 7.603, 10.507], [9.267, 5.887, 14.179], [2.626, 6.628, 15.904], [1.434, 8.363, 18.262], [10.464, 6.461, 16.482], [6.802, 5.22, 18.353], [0.212, 10.243, 18.374], [4.995, 10.089, 17.485], [1.276, 5.023, 13.565], [10.228, 3.152, 16.317], [6.719, 0.525, 13.406], [0.584, 0.494, 16.077]]}, "structure_after_r2SCAN": {"cell_angstrom": [10.5, 10.5, 29.0], "elements": "O O O O O Si Si Si Si O Si Si O O O O O O O O Si Si O O Si Si O O O O Si O O Si Si O O Si O O Si Si Si Si O Si O O O O O O Si Si O O O Si O O O O O Si O O O O O Si O O Hf O Hf Hf Hf Hf O O O O O O O O O O O Hf O O O O O O O O O O O O O O Hf Hf Hf O O O O O Hf Hf Hf O O O O O Hf Hf Hf Hf Hf Hf O Hf O Hf Hf O O O O O Hf Hf O O Hf O O O Y O Ba Y O O Ba O Ba O O O Y Y O O Ba O", "tags": "011010011110010011100101011000111100001111111011100001110000000000111001221111211121211221222121121212211212212121211212122122221122111121222112111111111111111111", "positions_angstrom": [[1.5, 6.109, 8.44], [9.387, 1.461, 12.179], [0.145, 9.762, 11.637], [9.453, 1.032, 5.113], [9.658, 8.415, 14.572], [4.208, 8.184, 6.118], [9.647, 2.476, 5.908], [10.52, 5.633, 12.757], [0.703, 8.287, 11.297], [3.854, 9.353, 10.374], [7.237, 4.106, 9.418], [3.072, 6.487, 8.307], [7.533, 4.379, 7.81], [9.888, 4.496, 11.805], [8.498, 3.562, 5.495], [2.8, 2.696, 7.432], [2.083, 1.294, 9.66], [0.869, 3.566, 9.905], [4.966, 7.508, 11.977], [9.347, 2.106, 7.471], [7.524, 4.675, 6.223], [9.921, 4.211, 10.228], [7.769, 8.031, 7.552], [2.195, 1.545, 17.36], [6.704, 9.218, 7.582], [0.136, 6.802, 8.756], [6.952, 5.308, 10.41], [3.265, 4.152, 5.348], [8.193, 6.123, 5.839], [9.105, 8.671, 5.312], [1.97, 2.596, 10.628], [5.258, 3.194, 12.378], [9.279, 0.465, 9.605], [5.032, 2.67, 10.87], [9.963, 10.041, 5.625], [0.976, 9.902, 5.105], [5.645, 8.907, 6.397], [2.952, 1.328, 8.297], [5.241, 0.985, 10.936], [2.545, 2.268, 14.809], [9.406, 6.878, 15.039], [3.751, 7.85, 11.025], [9.27, 0.17, 11.239], [2.537, 0.975, 15.781], [9.72, 5.676, 9.46], [2.338, 2.895, 5.876], [7.932, 9.853, 11.57], [3.604, 6.754, 9.81], [1.705, 2.352, 12.179], [3.351, 7.867, 7.472], [0.69, 3.065, 5.744], [9.98, 10.101, 7.247], [4.397, 5.188, 5.986], [4.944, 10.347, 9.786], [6.032, 9.289, 9.09], [3.746, 10.469, 15.687], [5.934, 4.643, 5.783], [2.359, 10.478, 5.72], [3.961, 5.355, 7.555], [3.424, 9.337, 5.298], [2.252, 0.192, 7.353], [2.692, 1.472, 5.126], [4.458, 0.77, 8.561], [8.807, 7.499, 6.445], [10.143, 7.243, 7.308], [4.354, 6.725, 5.372], [0.326, 8.092, 9.705], [8.637, 3.341, 9.841], [6.016, 3.041, 9.634], [9.003, 0.622, 8.028], [7.481, 0.161, 7.599], [2.246, 8.012, 11.725], [4.189, 4.924, 22.866], [5.339, 3.173, 23.291], [8.318, 8.518, 19.146], [5.821, 3.423, 17.817], [0.818, 3.335, 17.513], [0.456, 6.673, 17.96], [10.589, 3.183, 23.295], [4.271, 10.104, 19.054], [7.877, 7.017, 15.549], [1.795, 3.158, 19.434], [2.897, 3.181, 23.242], [4.404, 3.292, 19.471], [5.66, 4.925, 21.477], [9.568, 10.139, 19.491], [9.485, 6.804, 19.339], [5.659, 8.426, 21.474], [10.586, 10.182, 23.29], [8.203, 9.128, 15.862], [8.144, 10.18, 23.24], [8.186, 8.43, 21.283], [5.66, 1.428, 21.472], [4.19, 5.374, 14.391], [2.894, 10.178, 23.237], [6.995, 10.163, 19.686], [1.902, 5.055, 17.506], [2.938, 1.433, 21.282], [1.855, 10.245, 19.593], [2.937, 8.432, 21.278], [6.475, 9.593, 15.13], [5.336, 10.177, 23.287], [5.334, 6.675, 23.29], [4.328, 6.708, 19.48], [5.711, 6.732, 18.003], [1.525, 10.183, 21.764], [3.405, 1.46, 19.148], [8.188, 4.929, 21.285], [10.585, 6.679, 23.291], [6.935, 2.904, 16.13], [8.143, 6.683, 23.24], [9.588, 8.547, 17.462], [6.778, 3.177, 21.765], [8.295, 1.121, 19.248], [1.528, 3.183, 21.766], [4.584, 5.004, 17.555], [6.993, 6.755, 19.664], [8.189, 1.432, 21.284], [8.874, 0.675, 14.877], [8.146, 3.18, 23.242], [3.187, 4.954, 19.152], [4.187, 8.426, 22.863], [9.437, 8.43, 22.868], [8.322, 5.108, 19.205], [6.774, 6.677, 21.766], [9.44, 4.929, 22.869], [2.893, 6.682, 23.233], [4.192, 1.426, 22.866], [1.762, 6.59, 19.627], [8.645, 1.994, 16.241], [6.776, 10.178, 21.765], [0.409, 8.432, 21.478], [4.336, 8.045, 17.296], [7.319, 3.113, 19.372], [4.888, 1.66, 17.664], [9.834, 1.872, 18.006], [9.441, 1.432, 22.869], [3.155, 8.431, 19.101], [0.41, 1.436, 21.479], [2.938, 4.927, 21.28], [1.523, 6.681, 21.762], [9.932, 4.603, 18.169], [7.798, 0.457, 17.315], [0.409, 4.931, 21.476], [3.175, 3.858, 13.43], [3.51, 3.199, 10.505], [6.37, 5.668, 13.456], [0.334, 1.541, 13.851], [10.353, 7.078, 11.979], [6.973, 8.396, 17.607], [7.629, 7.606, 10.54], [9.345, 5.744, 13.868], [2.749, 7.379, 15.084], [1.718, 8.283, 17.66], [10.639, 6.415, 15.983], [7.089, 5.167, 17.69], [0.547, 10.2, 17.83], [5.414, 10.076, 17.065], [1.49, 5.326, 13.255], [10.379, 2.932, 15.669], [6.693, 0.823, 13.301], [1.134, 0.183, 15.492]]}, "run_times": ["melt and quench of 2 cells with the learned potential PET-MAD, 64 runs (162 atoms): 2,029 to 4,530 s each on 4 vCPUs (AMD EPYC, Intel Xeon).", "r²SCAN relaxation, 128 runs (162 atoms): 105 to 1,453 s each on 16 vCPUs (AMD EPYC, Intel Xeon).", "HSE06 single point, 4 runs (162 atoms): 361 to 460 s each on 16 vCPUs (AMD EPYC)."]}